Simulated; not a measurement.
{"formula": "CsBiMgSe3", "space_group": "P2_1/m", "property": "relaxed structure and formation energy", "method": {"name": "r²SCAN+rVV10", "program": "dft"}, "notes": ["A learned potential took the relaxation's first steps, and DFT finished it. No distortion of lower symmetry was looked for, except any that an order of spins or orbitals brings, so the crystal may be unstable against one.", "The values with spin–orbit coupling rest on a further run, with no atom moved. All the others leave it out. In our tests on four compounds of Pb, formation energies lay 0.12 eV per atom below measured enthalpies on average without the coupling, and 0.03 below with it.", "The hull is built from a list of measured and predicted phases of these elements, in the same method. Most of those were relaxed by a learned potential and then loosely by DFT, which in a few left the potential's cell as it was.", "Without spin–orbit coupling, which lowers free atoms of Tl, Pb, Bi and Po, the cohesive energy is too high.", "A label such as Se1 counts that element's sites, in the structure's order.", "The formation energy is relative to bcc Cs, rhombohedral Bi, hcp Mg and trigonal Se.", "Our list of phases has no other structure of this formula, so none was compared.", "Without spin–orbit coupling, the gap in r²SCAN+rVV10 of a compound of Pb, Bi or Po can be far wider than the real one, as it is in PbTe and Bi₂Te₃.", "With spin–orbit coupling a gap in r²SCAN+rVV10 is usually too narrow, so it needn't be nearer the real one than the gap without."], "structure": {"cell": {"a": 9.702, "b": 4.304, "c": 10.251, "beta": 109.24}, "sites": [["Cs", "2e", 0.2091, 0.25, 0.2423], ["Bi", "2e", 0.6663, 0.25, 0.1252], ["Mg", "2e", 0.0891, 0.25, 0.6124], ["Se", "2e", 0.1247, 0.25, 0.8707], ["Se", "2e", 0.5339, 0.25, 0.8423], ["Se", "2e", 0.8117, 0.25, 0.4643]], "relaxed_in": "r²SCAN+rVV10", "before_relaxation": {"source": "a calculated one from the Alexandria database", "space_group": "P2_1/m", "cell": {"a": 9.951, "b": 4.361, "c": 10.472, "beta": 109.59}, "sites": [["Cs", "2e", 0.2066, 0.25, 0.2379], ["Bi", "2e", 0.6636, 0.25, 0.1285], ["Mg", "2e", 0.0895, 0.25, 0.6106], ["Se", "2e", 0.1309, 0.25, 0.8668], ["Se", "2e", 0.5365, 0.25, 0.8474], ["Se", "2e", 0.8143, 0.25, 0.4664]]}}, "values": {"formation_energy_eV_per_atom": -1.091, "energy_above_hull_meV_per_atom": 24, "cohesive_energy_eV_per_atom": 3.3, "band_gap_eV": 1.93, "gap_is_direct": false, "least_direct_gap_eV": 2.16, "density_g_per_cm3": 4.96, "volume_Å3_per_atom": 33.68, "magnetic_order": "none", "formation_energy_with_spin_orbit_eV_per_atom": -1.043, "band_gap_with_spin_orbit_eV": 1.36, "least_direct_gap_with_spin_orbit_eV": 1.57, "dimensions_of_bonding": 3, "is_polar": false, "nearest_neighbours_Å": {"Mg–Se": 2.55, "Bi–Se": 2.76, "Cs–Se": 3.61}, "neighbours": {"Cs": "7 Se at 3.61 to 3.76 Å", "Bi": "6 Se at 2.76 to 3.29 Å", "Mg": "4 Se (1 at 2.55, 2 at 2.58 and 1 at 2.62 Å) [MgSe₄ tetrahedron, angles 104 to 113°]", "Se1": "1 Mg at 2.55 Å, 2 Bi at 2.95 Å and 3 Cs (1 at 3.62 and 2 at 3.74 Å)", "Se2": "3 Bi (1 at 2.76 and 2 at 2.99 Å) and 2 Cs at 3.61 Å", "Se3": "3 Mg (2 at 2.58 and 1 at 2.62 Å), 1 Bi at 3.29 Å and 2 Cs at 3.76 Å"}, "shortest_distances_of_other_pairs_Å": {"Mg–Mg": 3.21, "Bi–Mg": 3.65}, "lowest_mixture_of_other_formulas": [{"formula": "Cs2Bi2MgSe5", "space_group": "Pnma", "share_of_atoms": 0.833, "formation_energy_eV_per_atom": -1.044, "structure_is_by_analogy": true}, {"formula": "MgSe", "space_group": "Fm-3m", "share_of_atoms": 0.167, "formation_energy_eV_per_atom": -1.473, "structure_is_from": "the Materials Project"}], "energy_above_that_mixture_meV_per_atom": 24}, "notes_on_the_results": {"notes": ["Through its 6 Se, Bi shares edges with 4 Bi and 2 Mg, and a corner with 1 Mg. Through its 4 Se, Mg shares edges with 2 Bi and 2 Mg, and corners with 1 Bi and 2 Mg (Mg–Se–Mg 113°). That count leaves out Cs.", "No moments survive from a start with parallel spins.", "The band gap is indirect, from a point near k = (0, 0.2, 0.5) to the zone-boundary point k = (0.5, 0, −0.5). The least direct gap lies at the zone-boundary point k = (0.5, 0, 0). Here k is in the reciprocal axes of the conventional cell."], "on_the_method": {"known_error": "On compounds with a large volume per atom in our tests, it missed measured formation enthalpies by 0.06 eV per atom and volumes by 1.7% on average. Its competing phases and elements may have used any of our builds. Put on one zero, their energies agreed within 0.13 meV per atom in nine of ten, but about one magnetic run in fifty ended in another state."}}, "run_times": {"relaxation_and_ground_state": ["The learned potential PET-MAD, first guess at the structure, which DFT may not use (12 atoms): 9 s on 4 vCPUs (AMD EPYC).", "r²SCAN+rVV10 single point, 2 runs (12 atoms): 19 s (16 k-points) and 34 s (24 k-points, spin-polarised) on 4 vCPUs (Intel Xeon).", "r²SCAN+rVV10 single point (12 atoms, 100 k-points): 6 s on 16 vCPUs (AMD EPYC).", "r²SCAN+rVV10 relaxation (12 atoms, 24 k-points, 9 steps): 10 s on 16 vCPUs (AMD EPYC).", "r²SCAN+rVV10 single point with band energies, 3 runs (12 atoms, 24 k-points): from 8 s (bands at 66 k-points) to 23 s (bands at 43 k-points) on 16 vCPUs, summing to 41 s.", "r²SCAN+rVV10+SOC single point with band energies, 2 runs (12 atoms, 16 k-points): 17 s (bands at 14 k-points) and 24 s (with a search for the band edges over many further k-points) on 16 vCPUs (Intel Xeon).", "Together these used 30 vCPU-minutes."]}}